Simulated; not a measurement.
{"formula": "U(PO4)Cl", "space_group": "Cmcm", "property": "electronic permittivity and Born charges", "method": {"name": "HSE06 perturbation theory, with the ions held, on the structure from r²SCAN+U (U = 1 eV on uranium), in its magnetic order and averaged over that order's domains", "program": "dft", "known_error": "In our tests of HSE06 on 15 magnetic insulators, beside four in which it gave no value or didn't finish, the electronic permittivity was typically 6% from the measured one, and no crystal's mean error was much over 10%, except in two compounds of Eu, whose values were 20 and 51% too high."}, "notes": ["The indices and the reflectance, at normal incidence, hold well below the gap and above the vibrations, and the polarisability is by Clausius and Mossotti's relation. A single permittivity is a mean over directions, and the single index and the reflectance follow from the mean electronic permittivity. The principal indices are listed lowest first, and the birefringence is their spread.", "Tensors have x along a and y in the plane of a and b, and a Born tensor is that of the atom at its site's listed position, with a row for each direction of the field. An element's sites are numbered in the structure's order.", "The structure's stability wasn't tested in HSE06.", "The values leave out spin–orbit coupling.", "The remaining notes are on the crystal's structure and ground state.", "The ground state's moments on uranium are the spins alone, without the orbital moments that spin–orbit coupling brings. The real moments on uranium, and their order, may be quite different, or they may vanish.", "An order of f orbitals can distort a crystal far more here than it really does.", "In our tests on UO₂, CeO₂ and CeF₃, the gap in r²SCAN+U was about 1 to 3 eV too narrow (against the measured gaps in Chen and Kaltsoyannis, J. Phys. Chem. C 126, 11426, 2022; Lukens et al., Chemical Science, 2023; and Itoh et al., Journal of Luminescence, 2009).", "With spin–orbit coupling a gap in r²SCAN+U is usually too narrow, so it needn't be nearer the real one than the gap without.", "r²SCAN+U can choose the wrong magnetic order, or give one to a crystal that really has none."], "caution": "The crystal's structure or ground state is in some doubt; see the notes after the results.", "structure": {"cell": {"a": 5.257, "b": 11.809, "c": 7.02}, "sites": [["U", "4c", 0, 0.0933, 0.25], ["P", "4c", 0, 0.8127, 0.25], ["O", "8f", 0, 0.1046, 0.5775], ["O", "8g", 0.2381, 0.7402, 0.25], ["Cl", "4c", 0, 0.5059, 0.25]], "relaxed_in": "r²SCAN+U (U = 1 eV on uranium)", "starting_structure": "a calculated one from the Open Quantum Materials Database"}, "values": {"electronic_permittivity": 3.53, "refractive_index": 1.88, "principal_refractive_indices": [1.789, 1.851, 1.992], "birefringence": 0.203, "reflectance_below_the_gap": 0.093, "electronic_polarisability_Å3_per_formula_unit": 11.9, "electronic_permittivity_tensor": [[3.97, 0, 0], [0, 3.43, 0], [0, 0, 3.2]], "born_charges_e": [{"site": "U", "mean": 5.84, "tensor": [[6.37, 0, 0], [0, 5.61, 0], [0, 0, 5.53]]}, {"site": "P", "mean": 4.46, "tensor": [[4.3, 0, 0], [0, 5.08, 0], [0, 0, 4.0]]}, {"site": "O1", "mean": -2.32, "tensor": [[-1.16, 0, 0], [0, -2.26, -0.46], [0, -0.45, -3.52]]}, {"site": "O2", "mean": -2.14, "tensor": [[-2.67, 1.36, 0], [1.5, -2.76, 0], [0, 0, -0.98]]}, {"site": "Cl", "mean": -1.4, "tensor": [[-3.0, 0, 0], [0, -0.64, 0], [0, 0, -0.54]]}]}, "ground_state": {"method": "r²SCAN+U", "program": "dft", "energy_above_hull_meV_per_atom": 0, "magnetic_order": "ferromagnetic", "kind_of_order_is_decided_in_this_method": false}, "notes_on_the_results": {"notes": ["The remaining notes are on the crystal's structure and ground state.", "The magnetic order is undecided, since the lowest states are too close to rank with confidence.", "The gap depends on the order: in r²SCAN+U and on the same k-points, another state, with opposed spins and no net moment, has a gap that is 0.14 eV wider.", "An order of the f orbitals strains the crystal by up to 1.1% and shifts atoms by up to 0.06 Å, which is averaged out in the structure that is given."]}, "run_times": {"this_property": ["HSE06 single point (14 atoms, 24 k-points, spin-polarised): 3.1 min on 16 vCPUs (AMD EPYC).", "HSE06 DFPT permittivity and Born charges with their ground state (14 atoms, 24 k-points, spin-polarised): 22 min on 32 vCPUs (AMD EPYC).", "Together these used 12 vCPU-hours."]}}